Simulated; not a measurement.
{"formula": "Tm2Ni3Si5", "space_group": "Ibam", "property": "plasma frequency and Fermi velocity", "method": {"name": "r²SCAN", "program": "Our DFT code and BoltzTraP2 26.3.1", "known_error": "In our tests on 28 metals, its plasma frequencies missed the measured ones by 13% in the median and were mostly too high, most of all in the magnets Fe and FeSn, at 1.7 and 2.6 times the measured."}, "notes": ["BoltzTraP2 interpolated the bands from 2178 irreducible k-points. The sums over the Fermi surface are at 300 K, without spin–orbit coupling. The plasma frequency is Drude's, unscreened. All electrons are taken to have one mean free path λ, which isn't calculated. Correlations that make electrons heavier are left out.", "The remaining notes are on the crystal's structure and ground state.", "Tm is calculated as trivalent, with its 4f electrons held in the core, so their moment and levels are left out. Its PAW file is pslibrary's, regenerated with an added f projector that was set by agreement with VASP."], "structure": {"cell": {"a": 9.514, "b": 10.929, "c": 5.58}, "sites": [["Tm", "8j", 0.236, 0.3686, 0], ["Ni", "4a", 0, 0, 0.25], ["Ni", "8j", 0.1146, 0.634, 0], ["Si", "4b", 0.5, 0, 0.25], ["Si", "8g", 0, 0.2348, 0.25], ["Si", "8j", 0.1521, 0.1074, 0]], "relaxed_in": "r²SCAN", "starting_structure": "a calculated one from the Materials Project"}, "values": {"plasma_frequency_eV": 3.36, "rms_fermi_velocity_1e5_m_per_s": 5.09, "resistivity_times_mean_free_path_1e-16_ohm_m2": 24.0, "lowest_plasma_frequency_eV": 2.7, "highest_plasma_frequency_eV": 3.72, "resistivity_times_mean_free_path_along_best_axis_1e-16_ohm_m2": 19.5, "resistivity_times_mean_free_path_along_worst_axis_1e-16_ohm_m2": 34.9}, "ground_state": {"method": "r²SCAN", "program": "our DFT code", "energy_above_hull_meV_per_atom": 0, "magnetic_order_without_4f_moments": "none"}, "notes_on_the_results": {"notes": ["The plasma frequency is 3.72 eV along c, 3.55 along b and 2.70 along a, with a root mean square of 3.36. On their own k-mesh, these sums have 0.24 states per eV and atom at the Fermi level.", "The resistivity times λ is 19.5 × 10⁻¹⁶ Ω m² along c, 22.1 along b and 34.9 along a, with a harmonic mean of 24.0."]}, "run_times": {"this_property": ["Our DFT code, r²SCAN single point with band energies, 11 runs (20 atoms, 160 k-points): from 13 s (bands at 54 k-points) to 72 s (bands at 832 k-points) on 16 vCPUs (AMD EPYC), summing to 7.7 min.", "BoltzTraP2, band interpolation and Boltzmann transport, 5 runs (20 atoms, 5 bands): from 4 s (54 irreducible k-points) to 29 s (2,178 irreducible k-points) on 4 vCPUs (Intel Xeon), summing to 54 s.", "Together these used 2.1 vCPU-hours."]}}